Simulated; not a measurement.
{"formula": "Ti", "space_group": "Cmcm", "property": "surface energy and work function", "of": {"face": "(0 0 1)", "termination": "Ti, with Ti at 2.28 Å beneath it as cut"}, "method": {"name": "r²SCAN on a slab", "program": "dft", "known_error": "In our r²SCAN tests on four faces of Fe and Ni, work functions were 0.25 to 1.0 eV too low, and Fe's mean surface energy matched measurement; other magnets' are untested."}, "notes": ["The surface stress is rough: in our test on one face of a metal, it went from 0.8 to 1.9 N/m with the mesh and the thickness.", "The moments are sizes, for each element's outermost atoms, however deep those lie. Each is within a sphere whose radius is about 0.4 of its atom's shortest bond, so a change in that bond at the face changes the value by that alone.", "The cut breaks 46.3 Ti–Ti (2.65 to 3.05 Å) bonds per nm², for the two new faces together.", "The slab is bare and stoichiometric. A learned potential (PET-OMat) chose its cut and starting positions, from which r²SCAN relaxed it. A reconstruction may have been missed, and no other thickness was tried."], "caution": "Some of these results are doubtful; see the notes after them.", "structure": {"cell": {"a": 2.811, "b": 10.767, "c": 4.56}, "sites": [["Ti", "4c", 0, 0.0631, 0.25], ["Ti", "4c", 0, 0.3178, 0.25]], "relaxed_in": "r²SCAN", "starting_structure": "a calculated one from the Alexandria database", "slab": {"atoms": 12, "thickness_A": 13.7, "surface_cell": {"a": 2.81, "b": 5.56, "gamma": 104.6}}}, "values": {"surface_energy_J_per_m2": 1.96, "work_function_eV": 4.03, "tensile_surface_stress_averaged_over_directions_N_per_m": 0.1, "outer_atoms_move_out_from_slab_middle_A": {"Ti": {"least": -0.17, "greatest": -0.01}}, "moment_within_spheres_of_topmost_atoms_μB": {"Ti": {"least": 0.62, "greatest": 1.05}}, "their_moment_within_spheres_in_the_crystal_μB": {"Ti": 0.38}}, "measured": ["Measured on Ti (P63/mmc): mean surface energy 1.7 J/m².", "Measured on Ti (phase not stated): mean surface energy 1.69 J/m² (solid-vapor, at the melting point).", "Measured on Ti (P63/mmc): work function 4.33 eV.", "Measured on Ti (P63/mmc): work function 4.1 eV (approximate value, photoelectric threshold).", "Measured on Ti (P63/mmc): work function 4.3 eV (approximate value)."], "ground_state": {"method": "r²SCAN", "program": "dft", "energy_above_hull_meV_per_atom": 29, "magnetic_order": "ferrimagnetic"}, "notes_on_the_results": {"notes": ["The slab was started in the crystal's magnetic order, and no other was tried, but the spins of some Ti atoms near a face turned over.", "The remaining notes are on the crystal's structure and ground state.", "The crystal lies 29 meV per atom above another structure of this formula, one from the Materials Project in space group P6/mmm.", "DFT often gives a metal weak moments that the real one lacks, so this one's may not be real."]}, "run_times": {"this_property": ["The learned potential PET-OMat, first guess at the structure, which DFT may not use (4 atoms): 9 s on 4 vCPUs (AMD EPYC).", "The learned potential PET-OMat, screening and relaxations of candidate slabs, 4 runs (at most 96 atoms): from 16 s (1 face) to 60 s (13 faces) on 16 vCPUs, summing to 1.9 min.", "r²SCAN relaxation in a fixed cell, 4 runs (12 atoms, spin-polarised, cell with vacuum): from 30 s (104 k-points, 6 steps) to 2.1 min (91 k-points, 6 steps) on 16 vCPUs, summing to 4.0 min.", "r²SCAN single point, 7 runs (spin-polarised): from 22 s (12 atoms, 240 k-points, cell with vacuum) to 99 s (12 atoms, 200 k-points, cell with vacuum) on 16 vCPUs, summing to 5.5 min.", "Together these used 3.1 vCPU-hours.", "These runs were for 4 cuts of its faces together."]}}